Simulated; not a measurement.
{"formula": "Y2CrPt4Ge3", "space_group": "P-4m2", "property": "plasma frequency and Fermi velocity", "method": {"name": "r²SCAN", "program": "The DFT code and BoltzTraP2 26.3.1", "known_error": "In our tests on 28 metals, its plasma frequencies missed the measured ones by 13% in the median and were mostly too high, most of all in the magnets Fe and FeSn, at 1.7 and 2.6 times the measured."}, "notes": ["BoltzTraP2 interpolated the bands from 975 irreducible k-points. The sums over the Fermi surface are at 300 K, without spin–orbit coupling. The plasma frequency is Drude's, unscreened. All electrons are taken to have one mean free path λ, which isn't calculated. Correlations that make electrons heavier are left out.", "These are the figures of the magnetic order that is given, and can change much with that order.", "The remaining notes are on the crystal's structure and ground state.", "r²SCAN puts the magnetic metals Cr, Fe and Co too low in energy beside many of their compounds, so one that has been made can seem unstable, most of all where that element is among its competing phases.", "r²SCAN can give a metal moments that are too large, or that the real one lacks, and can choose the wrong order."], "structure": {"cell": {"a": 4.181, "c": 10.494}, "sites": [["Y", "2g", 0, 0.5, 0.2536], ["Cr", "1a", 0, 0, 0], ["Pt", "1c", 0.5, 0.5, 0.5], ["Pt", "1d", 0, 0, 0.5], ["Pt", "2g", 0, 0.5, 0.8629], ["Ge", "1b", 0.5, 0.5, 0], ["Ge", "2g", 0, 0.5, 0.635]], "relaxed_in": "r²SCAN", "starting_structure": "a calculated one from the Alexandria database"}, "values": {"plasma_frequency_eV": 2.99, "rms_fermi_velocity_1e5_m_per_s": 3.19, "resistivity_times_mean_free_path_1e-16_ohm_m2": 18.7, "lowest_plasma_frequency_eV": 1.81, "highest_plasma_frequency_eV": 3.43, "resistivity_times_mean_free_path_along_best_axis_1e-16_ohm_m2": 14.3, "resistivity_times_mean_free_path_along_worst_axis_1e-16_ohm_m2": 48.0}, "ground_state": {"method": "r²SCAN", "program": "dft", "energy_above_hull_meV_per_atom": 57, "magnetic_order": "antiferromagnetic"}, "notes_on_the_results": {"notes": ["The plasma frequency is 3.43 eV in the ab plane and 1.81 along c, with a root mean square of 2.99. On their own k-mesh, these sums have 0.62 states per eV and atom at the Fermi level.", "The resistivity times λ is 14.3 × 10⁻¹⁶ Ω m² in the ab plane and 48.0 along c, with a harmonic mean of 18.7."]}, "run_times": {"this_property": ["r²SCAN single point with band energies, 11 runs (20 atoms, 243 k-points, spin-polarised): from 33 s (bands at 30 k-points) to 4.7 min (bands at 387 k-points) on 16 vCPUs, summing to 24 min.", "BoltzTraP2, band interpolation and Boltzmann transport, 5 runs (20 atoms): from 3 s (14 bands, 30 irreducible k-points) to 10 s (16 bands, 975 irreducible k-points) on 4 vCPUs (AMD EPYC), summing to 24 s.", "Together these used 6.5 vCPU-hours."]}}